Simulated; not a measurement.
{"formula": "CaHf2F11", "space_group": "Ibam", "property": "lattice thermal conductivity", "of": {"temperature_K": 300}, "method": {"name": "harmonic phonons by finite displacements in r²SCAN", "program": "Our DFT code for the forces and phonopy 4.13 for the interpolation, with our own scripts for the force constants and sums", "known_error": "In our tests of r²SCAN, 11 of 136 crystals with a measured structure had an imaginary mode, and in 7 crystals whose lowest mode was at 20i to 73i cm⁻¹, VASP's lay within 9 cm⁻¹ of it."}, "notes": ["The electrons are smeared by 0.15 eV, which weakens any anomaly that comes from the Fermi surface.", "The k-points can move a metal's low modes far: in our tests a denser mesh raised one by half in one metal, and made a large imaginary one real in another.", "The spectrum is that of this magnetic state, and weak moments that the real metal lacks could hide an instability.", "Wavevectors q are in the reciprocal axes of the conventional cell.", "The values leave out spin–orbit coupling.", "The remaining notes are on the crystal's structure and ground state.", "r²SCAN can give a metal moments that are too large, or that the real one lacks, and can choose the wrong order."], "caution": "Some of these results are doubtful; see the notes after them.", "structure": {"cell": {"a": 7.759, "b": 10.049, "c": 10.703}, "sites": [["Ca", "4a", 0, 0, 0.25], ["Hf", "8j", 0.1357, 0.3197, 0], ["F", "4d", 0.5, 0, 0], ["F", "8j", 0.1285, 0.7174, 0], ["F", "16k", 0.1027, 0.1832, 0.1365], ["F", "16k", 0.2361, 0.0785, 0.368]], "relaxed_in": "r²SCAN", "starting_structure": "a calculated one from the Alexandria database"}, "values": {"conductivity_W_per_m_K": null}, "ground_state": {"method": "r²SCAN", "program": "our DFT code", "energy_above_hull_meV_per_atom": 93, "magnetic_order": "ferromagnetic", "kind_of_order_is_decided_in_this_method": false}, "notes_on_the_results": {"notes": ["No conductivity was calculated, since the Boltzmann equation needs every phonon to be real.", "The imaginary modes weren't calculated again with more k-points, although too few can make one where the bands are steep.", "There are imaginary modes at 5 of the 5 wavevectors that were calculated. The lowest calculated mode is 74i cm⁻¹ at the zone-boundary point q = (0, 0, 1). It has 92% of its kinetic energy on F. F moves furthest. So in r²SCAN the crystal would distort at 0 K, but that functional can invent such a mode in a magnetic metal. In our test it gave a stable ferromagnet (hcp Co) a mode of about 250i cm⁻¹ in two codes, where PBEsol has a real one at 266 cm⁻¹.", "The remaining notes are on the crystal's structure and ground state.", "The magnetic order is undecided, since a rougher run with opposed spins, which are slight within the atomic spheres, ended near or below parallel spins and wasn't followed up.", "The ground state's Fermi level lies about 0.1 eV below a gap of about 7.4 eV, with 2 holes between them for every 28 atoms. The crystal's carriers and moments are those of holes in its anions' p bands. A functional without exact exchange spreads such holes too far, and so can a hybrid on the same symmetric structure. A real crystal would probably trap them, on single anions or in bonds between two, and not be a magnetic metal."]}, "run_times": {"this_property": ["Our DFT code, r²SCAN single point, 108 runs (spin-polarised): from 45 s (28 atoms, 128 k-points) to 8.2 min (56 atoms, 64 k-points) on 16 vCPUs, summing to 5.4 h.", "phonopy, phonon spectrum and thermal properties from given force constants (28 atoms): 4 s on 4 vCPUs (Intel Xeon).", "phonopy, phonon density of states from given force constants (28 atoms): 3 s on 4 vCPUs (Intel Xeon).", "Together these used 86 vCPU-hours."]}}